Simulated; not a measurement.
{"reaction": "[Ge(C₆H₄O₂)(OH)₂(H₂O)] + C₆H₆O₂ ⇌ [Ge(C₆H₄O₂)₂(H₂O)₂] + H₂O", "what": "Exchange of hydroxide, oxide or water for C₆H₆O₂, to give Ge(IV) with 2 × catecholate, at a net charge of 0", "ligand": {"name": "catecholate", "as_a_neutral_molecule": "C₆H₆O₂", "SMILES_without_its_movable_protons,_and_with_its_donors_numbered": "[O-:1]c1ccccc1[O-:2]"}, "about": "An equilibrium in water at 25 °C and infinite dilution, of the sort that decides what wet etches, cleans and polishes dissolve and keep in solution. A complex here has one central atom, and is given in its lowest form found, with whatever number of bound waters that has. Ions and ligands are crossed to fill series, so many of these species would really precipitate, polymerise or react further, or form too slowly to be seen, and none of that is considered.", "series": ["Exchange of hydroxide, oxide or water for C₆H₆O₂, to give M(IV) with 2 × catecholate, at a net charge of 0", "Exchange of hydroxide, oxide or water for L, with a charge of 0, to give Ge(IV) with 2 × L, at a net charge of 0", "Exchange of hydroxide, oxide or water for C₆H₆O₂, to give Ge(IV) with n × catecholate, at a net charge of 0", "Exchange of hydroxide, oxide or water for C₆H₆O₂, to give Ge(IV) with 2 × catecholate, at a net charge of q"], "method": {"solvent": "There are two models of the water, both inside a continuum. The fuller one gives each solute 12 explicit outer waters, beyond any that are bound to its centre. The other has no outer waters. The continuum has no hydrogen bonds, and hydrates small or highly charged ions too weakly, so without outer waters a reaction that neutralises charge is often too favourable by many powers of ten.", "structures": "The learned potential OrbMol-v2, with a cheap continuum and corrections from DFT, searched the number of bound waters, the donors, the protons' places, the shape and the conformation. The lowest forms were then relaxed in B3LYP-D4 by PySCF, in C-PCM water with SMD's radii, with def2-SVP on H to F, def2-TZVP on heavier atoms (less the main groups' f functions), and diffuse functions on N, chalcogens and halogens. They were ranked by their free energy in ωB97M-V, the main method, less 8 kJ/mol for each bound water, which is our estimate of its gain from outer waters. The lowest was given outer waters, as were any close second and any likely form with one or two more bound waters, which may last only among outer ones. The lowest of those was then taken, by that method and the potential's vibrations, or by DFT's own where those were in doubt. It's used in every method. The model with no outer waters uses the form from which that cluster was begun, which needn't be its own lowest. Except under its clusters, a species is described below as it is with no outer waters.", "outer_waters": "The learned potential searched about 250 arrangements of the outer waters on that form, and B3LYP-D4 relaxed the whole of the likeliest cluster in which the solute keeps its protons and ligands. Its vibrations are from one-sided differences of DFT's forces, less the potential's estimate of their anharmonic error. A solute X has the chemical potential of X(H₂O)₁₂, less that of (H₂O)₁₂ at a twelfth of the liquid's concentration. One minimum so stands for the liquid's many arrangements. Bound waters may come off as it relaxes, which leaves more than 12 outer ones, and those further ones are subtracted at water's own chemical potential. The solute's conformation isn't searched again among the waters, so it may keep an inner hydrogen bond that they would really open. A free ligand, or an ion with only water's ligands, usually has the mean of two or three independent searches. Any CCSD(T) value with outer waters is ωB97M-V's, plus what CCSD(T) changes in the reaction without them, in which each proton is for this counted as H₃O⁺ less H₂O. There is none if a species has another form among the waters.", "free_energies": "All methods share the terms for nuclear motion: a rigid rotor with B3LYP-D4's unscaled harmonic vibrations, from differences of its forces, with Grimme's free-rotor entropy for modes under about 100 cm⁻¹. Small imaginary wavenumbers, which waters' nearly free turns often give, count as real. The terms include the spin's multiplicity and the symmetry number, which for a complex and its clusters is that of its donors on the nearest ideal polyhedron, halved if it's chiral and its ligand isn't. A linear complex has the whole molecule's, if that is larger. Other forms, conformers and orbital degeneracy aren't counted. Solutes are at 1 mol/L, and water is the pure liquid.", "energies": "Final energies are single points by PySCF, in the def2-TZVPD basis with density fitting, in SMD's continuum of water at 25 °C, with SMD18's radii for Br and I and at least 2 Å for each metal. Elements past Kr have def2's scalar-relativistic core potentials, and there is no other relativity, no spin–orbit coupling and no counterpoise correction. The second continuum is C-PCM, with 1.2 times the van der Waals radii (1.32 Å for H, and at least 2.4 Å for metals) and no surface tensions. The values in a vacuum are on the same structures. There most ions with two or more negative charges don't bind their last electrons, which only the basis holds in.", "water": "With outer waters, a water molecule's chemical potential is the step from (H₂O)₁₂ to (H₂O)₁₃, by the means of about 16 searches of each. Without them, it's that of one molecule in the continuum, at 55.34 mol/L.", "properties": "Charges, spins and Wiberg's bond orders are of ωB97M-V's orbitals in SMD, in intrinsic atomic orbitals that are built on the free atoms' Hartree–Fock orbitals. The frontier levels are that calculation's too, where the lowest empty one is often a diffuse state, and the dipole is about the centre of mass.", "tests": "Of 464 species that were searched again with twice the starts, 13 came out over 14 kJ/mol lower with outer waters, which is 2.5 powers of ten in a constant, and 13 as much higher. The largest fall was 25 kJ/mol. Of 925 searches of outer waters on ions that had several, 1 ended over 25 kJ/mol above their middle one, or the lower of two. Such a stray is left out, but wouldn't be noticed in a complex with a ligand, which nearly always has only one. In 189 reactions with no outer waters, ωB97M-V/def2-QZVPPD was 2.9 kJ/mol from the main method on average (4.2% of their free energies' mean size). In 189 reactions with no outer waters, ωB97M-V by Psi4 was 0.9 kJ/mol from the main method on average (1.3% of their free energies' mean size).", "runs": "The runs below include those on rival forms, whose warnings needn't apply to the forms that are used."}, "results": [{"model": "with 12 outer waters", "equation": "[Ge(C₆H₄O₂)(OH)₂(H₂O)] + C₆H₆O₂ ⇌ [Ge(C₆H₄O₂)₂(H₂O)₂] + H₂O", "known_error": "We found too few measured constants of this sort to check it. As a rough guide, this is the check of our binding constants. Against 553 binding constants that were measured, or follow from measured constants, ωB97M-V's values with 12 outer waters were 2.5 powers of ten off on average (50% of their mean size), with a mean error of +1.8.", "scatter": "Independent searches of one solute's outer waters scatter by about 6 kJ/mol, which here is a standard deviation of about 1.5 in the value.", "log₁₀ K of exchange": {"ωB97M-V": 6.2, "PBE0-D3(BJ)": 6.0, "r²SCAN-D4": 6.8}, "agreement": "The 3 methods agree in sign, and span 0.8, or 13% of ωB97M-V's value. They share the structures and the model of the water, whose errors aren't in that spread."}, {"model": "with no outer waters", "equation": "[Ge(C₆H₄O₂)(OH)₂(H₂O)] + C₆H₆O₂ ⇌ [Ge(C₆H₄O₂)₂(H₂O)₂] + H₂O", "known_error": "We found too few measured constants of this sort to check it. As a rough guide, this is the check of our binding constants. Against 553 binding constants that were measured, or follow from measured constants, ωB97M-V's values with no outer waters were 9.3 powers of ten off on average (185% of their mean size), with a mean error of +9.3.", "log₁₀ K of exchange": {"ωB97M-V": -1.2, "PBE0-D3(BJ)": -1.8, "r²SCAN-D4": -0.6, "LC-ωPBE-D3(BJ)": -1.6}, "agreement": "The 4 methods agree in sign, and span 1.2, or 100% of ωB97M-V's value. They share the structures and the model of the water, whose errors aren't in that spread.", "in_another_continuum": {"ωB97M-V in C-PCM": -2.0}}], "free_energy's_parts_kJ_per_mol": {"ωB97M-V energy in a vacuum": 52.4, "ωB97M-V SMD solvation": -70.2, "B3LYP-D4 nuclear motion, with spin and symmetry": 24.7, "total with no outer waters": 6.8, "ωB97M-V change to the model with outer waters": -42.1, "total with 12 outer waters": -35.3}, "species": [{"species": "[Ge(C₆H₄O₂)(OH)₂(H₂O)]", "spin": "singlet", "coordination_number": 5, "shape": "trigonal bipyramidal", "opposite_each_other": ["H₂O and phenolic O of C₆H₄O₂"], "bonds_to_the_centre": [{"donor": "phenolic O of C₆H₄O₂", "B3LYP-D4_lengths_Å": [1.832, 1.877], "ωB97M-V_bond_orders": [0.65, 0.58]}, {"donor": "OH", "B3LYP-D4_lengths_Å": [1.782, 1.782], "ωB97M-V_bond_orders": [0.76, 0.76]}, {"donor": "H₂O", "B3LYP-D4_lengths_Å": [2.077], "ωB97M-V_bond_orders": [0.34]}], "ωB97M-V_charges_e": {"Ge": 1.74, "C₆H₄O₂": -1.08, "OH, on average": -0.45, "H₂O": 0.24}, "most_positive_proton": {"on": "O", "ωB97M-V_charge_e": 0.451, "B3LYP-D4_bond_length_Å": 0.974}, "ωB97M-V_levels_eV": {"highest filled": -8.128, "lowest empty": 0.536}, "ωB97M-V_dipole_D": 3.93, "ωB97M-V_SMD_solvation_energy_kJ_per_mol": -91.2, "B3LYP-D4_zero_point_energy_kJ_per_mol": 369.3, "symmetry_number": 1, "searched": {"relaxations by the learned potential": 528, "constitutions ranked by DFT": 30, "forms that DFT began to relax": 11}, "other_forms": [{"form": "[Ge(C₆H₅O₂)(OH)₃]", "spin": "singlet", "shape": "tetrahedral", "donors": {"phenolic O of C₆H₅O₂": 1, "OH": 3}, "the_ligands'_movable_protons_are_on": {"phenolic O": 1}, "free_energy_above_it_with_no_outer_waters_kJ_per_mol": {"ωB97M-V": 7.3, "PBE0-D3(BJ)": 7.1, "r²SCAN-D4": 12.2, "LC-ωPBE-D3(BJ)": 5.7}}, {"form": "[Ge(C₆H₄O₂)(OH)₂]", "spin": "singlet", "shape": "tetrahedral", "donors": {"phenolic O of C₆H₄O₂": 2, "OH": 2}, "free_energy_above_it_with_no_outer_waters_kJ_per_mol": {"ωB97M-V": 8.1, "PBE0-D3(BJ)": 5.9, "r²SCAN-D4": 14.0, "LC-ωPBE-D3(BJ)": 4.0}}], "forms_compared_with_outer_waters": {"about": "Each is from its own search, and as DFT left it. Their free energies are by ωB97M-V and the learned potential's vibrations, and are unsure by about 10 kJ/mol. ", "forms": [{"form": "[Ge(C₆H₄O₂)(OH)₂(H₂O)]", "spin": "singlet", "shape": "trigonal bipyramidal", "donors": {"phenolic O of C₆H₄O₂": 2, "OH": 2, "H₂O": 1}, "free_energy_kJ_per_mol": 0}, {"form": "[Ge(C₆H₅O₂)(OH)₃]", "spin": "singlet", "shape": "tetrahedral", "donors": {"phenolic O of C₆H₅O₂": 1, "OH": 3}, "the_ligands'_movable_protons_are_on": {"phenolic O": 1}, "free_energy_kJ_per_mol": 17}]}, "its_clusters_with_outer_waters": [{"hydrogen_bonds_given_to_the_outer_waters": 4, "hydrogen_bonds_taken_from_them": 5, "ωB97M-V_charge_on_them_e": 0.08, "B3LYP-D4_bonds_to_the_centre_Å": {"phenolic O of C₆H₄O₂": [1.848, 1.906], "OH": [1.787, 1.793], "H₂O": [1.976]}, "ωB97M-V_chemical_potential_less_that_with_no_outer_waters_kJ_per_mol": -3.9}]}, {"species": "C₆H₆O₂", "spin": "singlet", "the_ligands'_movable_protons_are_on": {"phenolic O": 2}, "most_positive_proton": {"on": "O", "ωB97M-V_charge_e": 0.426, "B3LYP-D4_bond_length_Å": 0.97}, "ωB97M-V_most_negative_donor's_charge_e": -0.57, "ωB97M-V_levels_eV": {"highest filled": -8.312, "lowest empty": 1.026}, "ωB97M-V_dipole_D": 3.54, "ωB97M-V_SMD_solvation_energy_kJ_per_mol": -33.1, "B3LYP-D4_zero_point_energy_kJ_per_mol": 284.4, "symmetry_number": 1, "searched": {"relaxations by the learned potential": 132, "constitutions ranked by DFT": 1, "forms that DFT began to relax": 2}, "its_clusters_with_outer_waters": [{"hydrogen_bonds_given_to_the_outer_waters": 2, "hydrogen_bonds_taken_from_them": 3, "ωB97M-V_charge_on_them_e": 0.05, "ωB97M-V_chemical_potential_less_that_with_no_outer_waters_kJ_per_mol": 5.6}, {"hydrogen_bonds_given_to_the_outer_waters": 2, "hydrogen_bonds_taken_from_them": 3, "ωB97M-V_charge_on_them_e": 0.03, "ωB97M-V_chemical_potential_less_that_with_no_outer_waters_kJ_per_mol": 10.7}, {"hydrogen_bonds_given_to_the_outer_waters": 2, "hydrogen_bonds_taken_from_them": 3, "ωB97M-V_charge_on_them_e": 0.04, "ωB97M-V_chemical_potential_less_that_with_no_outer_waters_kJ_per_mol": 4.7}]}, {"species": "[Ge(C₆H₄O₂)₂(H₂O)₂]", "spin": "singlet", "coordination_number": 6, "shape": "octahedral", "opposite_each_other": ["H₂O and phenolic O of C₆H₄O₂", "H₂O and phenolic O of C₆H₄O₂", "phenolic O of C₆H₄O₂ and phenolic O of C₆H₄O₂"], "bonds_to_the_centre": [{"donor": "phenolic O of C₆H₄O₂", "B3LYP-D4_lengths_Å": [1.852, 1.852, 1.863, 1.863], "ωB97M-V_bond_orders": [0.62, 0.62, 0.59, 0.59]}, {"donor": "H₂O", "B3LYP-D4_lengths_Å": [2.081, 2.086], "ωB97M-V_bond_orders": [0.34, 0.34]}], "ωB97M-V_charges_e": {"Ge": 1.69, "C₆H₄O₂, on average": -1.08, "H₂O, on average": 0.24}, "most_positive_proton": {"on": "O", "ωB97M-V_charge_e": 0.451, "B3LYP-D4_bond_length_Å": 0.974}, "ωB97M-V_levels_eV": {"highest filled": -8.054, "lowest empty": 0.581}, "ωB97M-V_dipole_D": 13.48, "ωB97M-V_SMD_solvation_energy_kJ_per_mol": -163.7, "B3LYP-D4_zero_point_energy_kJ_per_mol": 594.5, "symmetry_number": 1.0, "searched": {"relaxations by the learned potential": 264, "constitutions ranked by DFT": 24, "forms that DFT began to relax": 9}, "other_forms": [{"form": "[Ge(C₆H₄O₂)(C₆H₅O₂)(OH)(H₂O)₂]", "spin": "singlet", "shape": "octahedral", "donors": {"phenolic O of C₆H₄O₂": 2, "phenolic O of C₆H₅O₂": 1, "H₂O": 2, "OH": 1}, "the_ligands'_movable_protons_are_on": {"phenolic O": 1}, "free_energy_above_it_with_no_outer_waters_kJ_per_mol": {"ωB97M-V": 16.6, "PBE0-D3(BJ)": 19.7, "r²SCAN-D4": 18.8, "LC-ωPBE-D3(BJ)": 20.6}}, {"form": "[Ge(C₆H₄O₂)(C₆H₅O₂)(OH)(H₂O)]", "spin": "singlet", "shape": "trigonal bipyramidal", "donors": {"phenolic O of C₆H₄O₂": 2, "phenolic O of C₆H₅O₂": 1, "OH": 1, "H₂O": 1}, "the_ligands'_movable_protons_are_on": {"phenolic O": 1}, "free_energy_above_it_with_no_outer_waters_kJ_per_mol": {"ωB97M-V": 11.7, "PBE0-D3(BJ)": 10.6, "r²SCAN-D4": 18.5, "LC-ωPBE-D3(BJ)": 10.3}}], "B3LYP-D4_harmonic_wavenumbers_cm⁻¹": "27 41 88 98 114 136 147 169 202 203 211 247 251 276 287 310 326 338 344 352 375 464 465 524 560 576 576 577 578 579 582 670 671 675 694 717 748 757 759 761 762 814 821 870 874 876 878 953 955 996 997 1037 1038 1108 1109 1146 1146 1207 1216 1268 1280 1288 1289 1374 1375 1486 1486 1508 1512 1583 1586 1636 1636 1646 1647 3178 3178 3187 3187 3195 3195 3201 3201 3708 3713 3784 3785", "B3LYP-D4_atoms_Å": "Ge 0.000 0.000 0.000; O 0.082 -1.731 -0.685; C -0.410 -1.749 -1.951; C -0.504 -2.897 -2.735; C -1.032 -2.798 -4.032; C -1.463 -1.565 -4.531; C -1.373 -0.407 -3.743; C -0.845 -0.503 -2.458; O -0.714 0.560 -1.614; H -0.165 -3.854 -2.332; H -1.105 -3.695 -4.651; H -1.874 -1.496 -5.542; H -1.706 0.564 -4.119; O 1.760 0.539 -0.289; C 2.476 0.405 0.857; C 3.824 0.737 0.977; C 4.465 0.558 2.213; C 3.761 0.056 3.313; C 2.402 -0.276 3.196; C 1.767 -0.103 1.969; O 0.454 -0.397 1.751; H 4.362 1.128 0.111; H 5.522 0.814 2.312; H 4.266 -0.080 4.272; H 1.838 -0.669 4.045; O -1.933 -0.416 0.665; O -0.441 1.943 0.598; H -2.635 -0.032 0.110; H -2.124 -0.140 1.580; H -0.513 2.058 1.563; H -1.251 2.324 0.213", "forms_compared_with_outer_waters": {"about": "Each is from its own search, and as DFT left it. Their free energies are by ωB97M-V and the learned potential's vibrations, and are unsure by about 10 kJ/mol. ", "forms": [{"form": "[Ge(C₆H₄O₂)₂(H₂O)₂]", "spin": "singlet", "shape": "octahedral", "donors": {"phenolic O of C₆H₄O₂": 4, "H₂O": 2}, "free_energy_kJ_per_mol": 0}, {"form": "[Ge(C₆H₄O₂)(C₆H₅O₂)(OH)(H₂O)₂]", "spin": "singlet", "shape": "octahedral", "donors": {"phenolic O of C₆H₄O₂": 2, "phenolic O of C₆H₅O₂": 1, "H₂O": 2, "OH": 1}, "the_ligands'_movable_protons_are_on": {"phenolic O": 1}, "free_energy_kJ_per_mol": 43}]}, "its_clusters_with_outer_waters": [{"hydrogen_bonds_given_to_the_outer_waters": 4, "hydrogen_bonds_taken_from_them": 4, "ωB97M-V_charge_on_them_e": 0.2, "B3LYP-D4_bonds_to_the_centre_Å": {"phenolic O of C₆H₄O₂": [1.863, 1.871, 1.894, 1.896], "H₂O": [1.972, 1.985]}, "ωB97M-V_chemical_potential_less_that_with_no_outer_waters_kJ_per_mol": -48.1}], "the_first_cluster's_B3LYP-D4_atoms_Å": "Ge 0.000 0.000 0.000; O -0.087 -1.809 -0.555; C -0.634 -1.901 -1.792; C -0.872 -3.103 -2.454; C -1.439 -3.077 -3.739; C -1.760 -1.860 -4.348; C -1.524 -0.647 -3.683; C -0.963 -0.672 -2.408; O -0.698 0.445 -1.678; H -0.614 -4.046 -1.967; H -1.627 -4.018 -4.262; H -2.199 -1.847 -5.348; H -1.772 0.311 -4.145; O 1.797 0.268 -0.545; C 2.623 0.231 0.527; C 3.979 0.548 0.487; C 4.729 0.493 1.674; C 4.123 0.131 2.880; C 2.754 -0.184 2.924; C 2.009 -0.137 1.747; O 0.683 -0.411 1.683; H 4.439 0.833 -0.462; H 5.794 0.737 1.648; H 4.712 0.092 3.799; H 2.266 -0.467 3.859; O -1.811 -0.168 0.761; O -0.082 1.923 0.485; H -2.513 0.414 0.313; H -1.873 0.004 1.751; H -0.109 2.066 1.484; H -0.814 2.503 0.067; O -3.606 1.384 -0.304; H -3.895 1.076 -1.177; H -3.081 2.205 -0.474; O -0.620 2.905 -2.968; H 0.322 3.197 -2.926; H -0.604 1.995 -2.596; O -0.116 2.279 3.091; H -0.772 1.579 3.331; H 0.735 1.947 3.420; O -0.865 -2.204 3.903; H -0.885 -2.674 3.030; H -1.373 -2.767 4.506; O -1.847 3.431 -0.630; H -1.445 3.445 -1.538; H -1.764 4.342 -0.244; O -1.888 0.212 3.370; H -2.767 0.308 3.767; H -1.541 -0.678 3.664; O 2.129 3.596 0.074; H 2.939 3.168 0.393; H 1.438 2.903 0.150; O 2.089 3.493 -2.757; H 2.319 2.550 -2.931; H 2.176 3.588 -1.784; O -1.420 5.828 0.553; H -0.691 5.549 1.166; H -2.134 6.139 1.131; O -0.892 -3.477 1.467; H -1.791 -3.760 1.243; H -0.620 -2.887 0.722; O 0.640 4.914 2.108; H 1.255 4.552 1.432; H 0.288 4.118 2.551; O 2.511 0.754 -3.109; H 1.778 0.418 -3.647; H 2.262 0.528 -2.179"}], "run_times": ["a search by a learned potential (OrbMol-v2, with a cheap continuum), with single points by B3LYP-D4 in C-PCM water in PySCF, 3 runs (3 to 26 atoms): 18 to 469 s each on 8 vCPUs (AMD EPYC).", "relaxation of the likeliest forms by B3LYP-D4 in C-PCM water, in PySCF, 2 runs (23 atoms): 238 to 606 s each on 8 vCPUs (AMD EPYC, Intel Xeon).", "a search by a learned potential (OrbMol-v2, with a cheap continuum), with single points and forces by B3LYP-D4 in C-PCM water in PySCF, 2 runs (26 atoms): 635 to 696 s each on 8 vCPUs (AMD EPYC).", "relaxation of the likeliest forms by B3LYP-D4 in C-PCM water, in PySCF, 2 runs (3 to 14 atoms): 17 to 51 s each on 4 vCPUs (AMD EPYC).", "vibrations by B3LYP-D4 in C-PCM water, in PySCF, 2 runs (3 to 14 atoms): 5 to 352 s each on 4 vCPUs (AMD EPYC).", "def2-TZVPD single points in PySCF, in four functionals in SMD water, and in ωB97M-V also in C-PCM and a vacuum, 9 runs (3 to 23 atoms): 11 to 1,199 s each on 4 vCPUs (AMD EPYC, Intel Xeon).", "vibrations by B3LYP-D4 in C-PCM water, in PySCF, 3 runs (17 to 20 atoms): 372 to 701 s each on 16 vCPUs (AMD EPYC).", "a search for forms with more bound waters by a learned potential (OrbMol-v2, with a cheap continuum), with single points by B3LYP-D4 in C-PCM water in PySCF (23 atoms): 88 s on 8 vCPUs (AMD EPYC).", "a search of outer waters by a learned potential (OrbMol-v2, with a cheap continuum), 7 runs (50 to 70 atoms): 992 to 2,223 s each on 32 vCPUs (AMD EPYC).", "relaxation with outer waters by B3LYP-D4 in C-PCM water, in PySCF, 5 runs (50 to 56 atoms): 470 to 1,028 s each on 16 vCPUs (AMD EPYC).", "def2-TZVPD single points in PySCF, in three functionals in SMD water, 2 runs (56 atoms): 878 to 965 s each on 32 vCPUs (Intel Xeon).", "vibrations with outer waters by B3LYP-D4 in C-PCM water, in PySCF, 14 runs (50 to 67 atoms): 1,084 to 5,478 s each on 32 vCPUs (AMD EPYC, Intel Xeon).", "def2-TZVPD single points in PySCF, in three functionals in SMD water, 3 runs (50 atoms): 753 to 996 s each on 16 vCPUs (AMD EPYC, Intel Xeon).", "a search by a learned potential (OrbMol-v2, with a cheap continuum), with single points and forces by B3LYP-D4 in C-PCM water in PySCF (37 atoms): 1,048 s on 16 vCPUs (Intel Xeon).", "relaxation of the likeliest forms by B3LYP-D4 in C-PCM water, in PySCF (34 atoms): 1,696 s on 16 vCPUs (AMD EPYC).", "def2-TZVPD single points in PySCF, in four functionals in SMD water, and in ωB97M-V also in C-PCM and a vacuum, 3 runs (31 atoms): 1,163 to 1,355 s each on 8 vCPUs (AMD EPYC).", "def2-TZVPD single points in PySCF, in four functionals in SMD water, and in ωB97M-V also in C-PCM and a vacuum (34 atoms): 1,012 s on 16 vCPUs (AMD EPYC).", "vibrations by B3LYP-D4 in C-PCM water, in PySCF, 3 runs (31 to 34 atoms): 981 to 1,293 s each on 32 vCPUs (AMD EPYC, Intel Xeon).", "relaxation with outer waters by B3LYP-D4 in C-PCM water, in PySCF, 2 runs (67 to 70 atoms): 1,092 to 1,340 s each on 32 vCPUs (AMD EPYC).", "def2-TZVPD single points in PySCF, in three functionals in SMD water, 2 runs (67 to 70 atoms): 663 to 833 s each on 60 vCPUs (AMD EPYC)."]}